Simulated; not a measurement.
{"formula": "Ga8Ge", "space_group": "Fmmm", "property": "electric field gradients and quadrupole couplings", "method": {"name": "r²SCAN", "program": "dft", "known_error": "In our tests on 74 crystals, 83 quadrupole couplings of various elements lay typically 10% from the measured ones, and within 25% four times in five, though small ones can be far off."}, "notes": ["The gradients are for atoms at rest. Vzz is the tensor's principal value of largest size. A coupling is the size of eQVzz/h, for the isotope's tabulated quadrupole moment Q (Stone, IAEA, INDC(NDS)-0833, 2021). A site's number counts its element's sites in the structure's order."], "caution": "Some of these results are doubtful; see the notes after them.", "structure": {"cell": {"a": 2.788, "b": 15.005, "c": 15.614}, "sites": [["Ga", "8h", 0, 0.3342, 0], ["Ga", "8i", 0, 0, 0.1691], ["Ga", "16m", 0, 0.1666, 0.3289], ["Ge", "4a", 0, 0, 0]], "relaxed_in": "r²SCAN", "starting_structure": "a calculated one from the Alexandria database"}, "values": {"sites": {"Ga1": {"Vzz_1e21_V_per_m2": -2.73, "asymmetry": 0.75, "Vzz_axis": "along c (towards a neighbouring Ga)", "isotope": "69Ga", "quadrupole_coupling_size_MHz": 11.3, "highest_NQR_line_MHz": 6.14}, "Ga2": {"Vzz_1e21_V_per_m2": 1.65, "asymmetry": 0.1, "Vzz_axis": "along b", "isotope": "69Ga", "quadrupole_coupling_size_MHz": 6.83, "highest_NQR_line_MHz": 3.42}, "Ga3": {"Vzz_1e21_V_per_m2": 1.92, "asymmetry": 0.78, "Vzz_axis": "along b", "isotope": "69Ga", "quadrupole_coupling_size_MHz": 7.93, "highest_NQR_line_MHz": 4.35}, "Ge": {"Vzz_1e21_V_per_m2": -6.22, "asymmetry": 0.26, "isotope": "73Ge", "quadrupole_coupling_size_MHz": 29.5, "highest_NQR_line_MHz": 4.89}}}, "ground_state": {"method": "r²SCAN", "program": "dft", "energy_above_hull_meV_per_atom": 136, "magnetic_order": "none"}, "notes_on_the_results": {"notes": ["By Löwdin's projections, Ga1's p orbital along the axis of Vzz holds 0.65 electrons, and the two across it 0.59 each on average; Ga2's p orbital along the axis of Vzz holds 0.58 electrons, and the two across it 0.61 each on average; Ga3's p orbital along the axis of Vzz holds 0.59 electrons, and the two across it 0.62 each on average. These counts move charge from anions to cations, so they compare only between sites with like neighbours, and to about 0.03 electron. In our tests an imbalance of under 0.2 electron followed the gradient poorly.", "At Ge, a coarser mesh of k-points may change the gradient by up to a quarter, or by 0.04 × 10²¹ V/m² where it is small.", "The remaining notes are on the crystal's structure and ground state.", "The crystal's relaxation began in space group C2/m with 9 atoms in the primitive cell, and ended within 0.03 Å of the higher symmetry of space group Fmmm."]}, "run_times": {"this_property": ["r²SCAN single point with electric field gradients, 2 runs (9 atoms): 21 s (1,440 k-points) and 35 s (2,880 k-points) on 16 vCPUs (AMD EPYC).", "r²SCAN single point (9 atoms, 648 k-points): 14 s on 16 vCPUs (AMD EPYC).", "Together these used 19 vCPU-minutes."]}}